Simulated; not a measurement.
{"formula": "As2P", "space_group": "Cm", "property": "electronic permittivity and Born charges", "method": {"name": "HSE06 perturbation theory, with the ions held, on the structure from r²SCAN+rVV10", "program": "dft", "known_error": "In our tests of HSE06 on 19 crystals without moments, the electronic permittivity was typically 2% from the measured one, and at worst 35% too low."}, "notes": ["The structure's stability wasn't tested in HSE06."], "caution": "Some of these results are doubtful; see the notes after them.", "values": {"electronic_permittivity": null, "refractive_index": null, "principal_refractive_indices": null, "birefringence": null, "reflectance_below_the_gap": null, "electronic_polarisability_Å3_per_formula_unit": null, "electronic_permittivity_tensor": null, "born_charges_e": null}, "structure": {"cell": {"a": 11.093, "b": 3.514, "c": 8.303, "beta": 121.57}, "sites": [["As", "2a", 0, 0, 0], ["As", "2a", 0.1767, 0, 0.646], ["As", "2a", 0.3685, 0, 0.5766], ["As", "2a", 0.7871, 0, 0.3364], ["P", "2a", 0.5405, 0, 0.2168], ["P", "2a", 0.7522, 0, 0.869]], "relaxed_in": "r²SCAN+rVV10", "starting_structure": "a calculated one from the Alexandria database"}, "ground_state": {"method": "r²SCAN+rVV10", "program": "dft", "energy_above_hull_meV_per_atom": 41, "magnetic_order": "none"}, "notes_on_the_results": {"notes": ["The numbers that follow are only as calculated, and are too unsure to count as results. The response to a field didn't converge with the k-points of our usual mesh, and no finer one was run.", "Electronic permittivity ε∞, with the ions held: 12.25 along b, and from 8.48 to 12.37 in the plane of a and c, with a mean of 11.04. Well below the gap and above the vibrations, the mean gives a refractive index of 3.322, and the birefringence is 0.605. Light that passes straight through the layers has indices of 3.500 and 3.511, which differ by 0.011.", "Born charges in e, as means over directions: As1 +0.35 (principal values +0.03, +0.44 and +0.59), As2 +0.25 (principal values −0.12, +0.37 and +0.50), As3 −0.13 (principal values −0.54, −0.01 and +0.18), As4 +0.36 (principal values +0.10, +0.31 and +0.65), P1 −0.53 (principal values −0.81, −0.64 and −0.13), P2 −0.31 (principal values −0.55, −0.42 and +0.04).", "Where the gap without exact exchange is narrow or closed, as it is here, HSE06's electronic permittivity can be far off.", "The remaining notes are on the crystal's structure and ground state.", "In r²SCAN+rVV10, a gap as narrow as this crystal's is often half the real one, or less."]}, "run_times": {"this_property": ["HSE06 single point (6 atoms, 72 k-points): 14 s on 16 vCPUs (Intel Xeon).", "HSE06 DFPT permittivity and Born charges with their ground state (6 atoms, 72 k-points): 17 min on 16 vCPUs (Intel Xeon).", "Together these used 4.5 vCPU-hours."]}}